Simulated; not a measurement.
{"formula": "Li2AlO(BO3)", "space_group": "P2_1/c", "property": "dielectric response", "method": {"name": "r²SCAN perturbation theory, at 0 K", "program": "dft", "known_error": "In our tests against measurements, in r²SCAN, electronic permittivities of main-group and closed-shell compounds were typically 4% too high (65 crystals), and static ones under 20 were 4% off (85, mostly measured at room temperature)."}, "notes": ["The indices and the reflectance, at normal incidence, hold well below the gap and above the vibrations, and the polarisability is by Clausius and Mossotti's relation. A single permittivity is a mean over directions, and the single index and the reflectance follow from the mean electronic permittivity. The principal indices are listed lowest first, and the birefringence is their spread.", "Tensors have x along a and y in the plane of a and b, and a Born tensor is that of the atom at its site's listed position, with a row for each direction of the field. An element's sites are numbered in the structure's order.", "The listed frequencies are harmonic, at Γ and transverse, with each degenerate set given once. Stability away from Γ wasn't calculated.", "The remaining notes are on the crystal's structure and ground state.", "The gap in r²SCAN is typically 20 to 30% too narrow, by our tests."], "structure": {"cell": {"a": 6.282, "b": 5.049, "c": 10.27, "beta": 95.79}, "sites": [["Li", "4e", 0.1061, 0.1368, 0.2882], ["Li", "4e", 0.2257, 0.1714, 0.5721], ["Al", "4e", 0.4988, 0.6489, 0.658], ["B", "4e", 0.2013, 0.6773, 0.4409], ["O", "4e", 0.0505, 0.7022, 0.8598], ["O", "4e", 0.2642, 0.087, 0.9206], ["O", "4e", 0.3026, 0.6942, 0.0495], ["O", "4e", 0.3992, 0.1441, 0.2157]], "relaxed_in": "r²SCAN", "starting_structure": "a measured one from the Crystallography Open Database"}, "values": {"static_permittivity": 5.54, "electronic_permittivity": 2.48, "ionic_permittivity": 3.06, "refractive_index": 1.57, "principal_refractive_indices": [1.548, 1.572, 1.601], "birefringence": 0.053, "reflectance_below_the_gap": 0.05, "electronic_polarisability_Å3_per_formula_unit": 6.38, "static_permittivity_tensor": [[5.61, 0, -0.16], [0, 5.11, 0], [-0.16, 0, 5.9]], "electronic_permittivity_tensor": [[2.45, 0, 0.08], [0, 2.47, 0], [0.08, 0, 2.51]], "born_charges_e": [{"site": "Li1", "mean": 1.04, "tensor": [[1.07, -0.01, 0.07], [0.06, 1.01, 0.01], [0.01, -0.08, 1.04]]}, {"site": "Li2", "mean": 1.02, "tensor": [[1.04, 0.03, -0.03], [0.01, 1.06, 0.01], [0.03, 0.04, 0.96]]}, {"site": "Al", "mean": 2.55, "tensor": [[2.41, -0.07, 0.03], [0.03, 2.54, 0.21], [0.08, 0, 2.71]]}, {"site": "B", "mean": 1.98, "tensor": [[1.65, -0.6, 0.84], [-0.57, 2.23, 0.18], [0.81, 0.36, 2.05]]}, {"site": "O1", "mean": -1.6, "tensor": [[-1.74, -0.32, -0.46], [-0.3, -1.47, -0.25], [-0.45, -0.23, -1.6]]}, {"site": "O2", "mean": -1.65, "tensor": [[-1.56, -0.39, 0.14], [-0.37, -2.0, 0.24], [0.15, 0.26, -1.39]]}, {"site": "O3", "mean": -1.63, "tensor": [[-1.38, -0.05, -0.59], [-0.06, -1.49, 0.25], [-0.62, 0.32, -2.0]]}, {"site": "O4", "mean": -1.71, "tensor": [[-1.47, 0.1, 0], [0.07, -1.88, -0.4], [-0.01, -0.38, -1.77]]}], "infrared_active_frequencies_cm-1": [109, 158, 179, 181, 202, 231, 234, 262, 276, 279, 317, 318, 330, 361, 377, 389, 398, 416, 423, 433, 433, 475, 485, 495, 511, 534, 558, 579, 590, 600, 624, 629, 704, 730, 739, 759, 792, 870, 886, 958, 963, 1200, 1217, 1375, 1431], "permittivity_that_each_adds": [0.0, 0.14, 0.0, 0.07, 0.04, 0.0, 0.01, 0.02, 0.09, 0.31, 0.02, 0.27, 0.07, 0.01, 0.29, 0.01, 0.05, 0.02, 0.11, 0.03, 0.13, 0.14, 0.16, 0.11, 0.06, 0.04, 0.08, 0.0, 0.0, 0.02, 0.07, 0.04, 0.03, 0.0, 0.09, 0.04, 0.02, 0.08, 0.11, 0.01, 0.02, 0.03, 0.09, 0.1, 0.01], "other_optical_frequencies_cm-1": [102, 120, 123, 149, 155, 179, 208, 209, 240, 245, 261, 267, 283, 305, 311, 323, 347, 366, 386, 401, 425, 425, 435, 452, 459, 481, 491, 507, 523, 548, 570, 592, 611, 617, 630, 718, 758, 758, 783, 785, 886, 911, 965, 970, 1166, 1174, 1382, 1388], "highest_polar_longitudinal_frequency_cm-1": 1473}, "ground_state": {"method": "r²SCAN", "program": "dft", "energy_above_hull_meV_per_atom": 13, "magnetic_order": "none"}, "notes_on_the_results": {"notes": ["Of the 3.06 that the ions add to the mean permittivity, 0.31 comes from the vibration at 279 cm⁻¹ (kinetic energy 74% O, 13% Al and 11% Li), 0.29 from that at 377 cm⁻¹ (59% O, 29% Li and 11% Al) and 0.27 from that at 318 cm⁻¹ (72% Li and 26% O). The lowest vibration that adds 0.1 or more is at 158 cm⁻¹ (82% O and 11% Li), and adds 0.14. The polar vibrations' mean frequency, weighted by what each adds and taken over inverse squares, is 345 cm⁻¹.", "The lowest optical vibration's kinetic energy is 66% O, 19% Al and 13% Li, and the highest one's 71% B and 28% O.", "The structure's symmetry forbids piezoelectricity."]}, "run_times": {"this_property": ["r²SCAN DFPT Γ-point phonons, permittivity and Born charges with their ground state (32 atoms, 32 k-points, further k-points of its own for the field's response): 45 s on 16 vCPUs (AMD EPYC)."]}}